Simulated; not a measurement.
{"formula": "Ni5Pt", "space_group": "P-62m", "property": "optical response and colour of a metal", "method": {"name": "r²SCAN", "program": "dft", "known_error": "In our tests on 21 metals, its reflectance near 633 nm missed the measured one by 4 percentage points in the median, but by 19 to 28 in copper, TiN and AuAl₂, and in an earlier test by 38 in VN."}, "notes": ["The spectrum is that of independent particles, without local fields or spin–orbit coupling. The free electrons' damping isn't calculated, but taken as 0.1 eV. The transitions between bands are smeared by 0.1 eV, and their lifetimes, which would smooth peaks and dips, are left out.", "A reflectance is a flat surface's at normal incidence, and the colour is that of its mirror reflection in daylight. They and ε are means over polarisations. The film is free-standing and has that mean ε, and the sunlight is AM1.5G. The sphere is far smaller than the wavelength, and a value for a range is a mean over photon energy.", "These are the figures of the magnetic order that is given, and can change much with that order. The plasma energy and colour can be far off if the moments are false.", "The lowest plasmon is taken as the first energy at which ε₁ rises through zero with an ε₂ under 2, or under 5 if that zero is sharp.", "The remaining notes are on the crystal's structure and ground state.", "r²SCAN can give a metal moments that are too large, or that the real one lacks, and can choose the wrong order."], "caution": "The crystal's structure or ground state is in some doubt; see the notes after the results.", "values": {"unscreened_plasma_energy_of_free_electrons_eV": 5.72, "least_unscreened_plasma_energy_over_polarisations_eV": 5.58, "polarisation_of_plasmon_and_onset": "none, as they are those of the mean ε", "lowest_plasmon_eV": null, "interband_onset_eV": null, "reflectance_percent": {"450 nm": 68, "550 nm": 68, "633 nm": 71, "650 nm": 72}, "permittivity_at_633_nm": {"ε1": -15, "ε2": 22}, "interband_ε2": {"0.5 eV": 87, "0.75 eV": 41, "1 eV": 37, "1.25 eV": 43, "1.5 eV": 37, "2 eV": 21, "3 eV": 11, "5 eV": 5.7}, "plasmonic_quality_−ε1/ε2_at_633_nm": 0.7, "colour_CIELAB": {"L*": 86, "a*": 1, "b*": 1, "C*": 1}, "sunlight_absorbed_by_an_opaque_piece_percent": 27, "daylight_through_a_10_nm_film_percent": 19, "width_of_hyperbolic_range_eV": 0.0, "absorption_of_a_small_sphere_in_water_um2_per_um3": {"400 to 700 nm": 13, "700 to 1350 nm": 3.3}, "mean_interband_ε2_from_800_to_2500_nm": 44}, "structure": {"cell": {"a": 4.369, "c": 4.164}, "sites": [["Ni", "2c", "1/3", "2/3", 0], ["Ni", "3g", 0.3444, 0, 0.5], ["Pt", "1a", 0, 0, 0]], "relaxed_in": "r²SCAN", "starting_structure": "a calculated one from the Alexandria database"}, "ground_state": {"method": "r²SCAN", "program": "dft", "energy_above_hull_meV_per_atom": 57, "magnetic_order": "ferromagnetic"}, "notes_on_the_results": {"notes": ["The free electrons' plasma energy is 5.72 eV (5.8 across c and 5.6 along c). The mean ε₁ first rises through zero at 8.10 eV, but with an ε₂ of 2.6 that is too damped to count as a plasmon. With such a loss a zero counts only if its width is under a fifth of its energy, and this one's width is 5.29 eV. The mean ε has no plasmon up to 24 eV.", "The mean ε₂ of the transitions between bands is already over 1 at 0.3 eV, the lowest energy that is looked at, so no onset is given.", "At 633 nm, by axis, ε is −20 + 21i across c and −7.4 + 24i along c. Depending on the polarisation, it reflects 75% across c and 63% along c, a contrast of 12 points.", "The absorption of a small sphere of it in water has no strong, clear peak between 0.5 and 5 eV, but rises to 86 μm² per μm³ by 5 eV. The sphere's plasmon needs ε₁ near −3.5 and a small ε₂.", "The remaining notes are on the crystal's structure and ground state.", "Another structure of this formula, one from Alexandria in space group Cmmm, lies 49 meV per atom below the crystal."]}, "run_times": {"this_property": ["r²SCAN single point with independent-particle optics (6 atoms, 12×12×12 k-mesh, 114 bands, k·p interpolation between the k-points, spin-polarised): 12 min on 4 vCPUs (Intel Xeon)."]}}